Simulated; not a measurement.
{"formula": "Ca3Al2P4", "space_group": "Pnnm", "property": "spin–orbit splittings at the band edges", "method": {"name": "r²SCAN with spin–orbit coupling", "program": "dft", "known_error": "In our tests on 11 semiconductors with no atom heavier than tellurium, r²SCAN's split-off energies were typically 5% under the measured ones (in Carrier and Wei, arXiv:cond-mat/0403409), while its gaps are usually too narrow, and its spin splittings have had only one test against measurement (Sakano et al., arXiv:1205.3005)."}, "notes": ["The bands, and so the gap, were made self-consistent with spin–orbit coupling, with no atom moved.", "The crystal has an inversion, which with time reversal keeps every level twofold, so no band's spins are split.", "The remaining notes are on the crystal's structure and ground state.", "The gap in r²SCAN is typically 20 to 30% too narrow, by our tests."], "structure": {"cell": {"a": 6.6, "b": 15.237, "c": 3.987}, "sites": [["Ca", "2a", 0, 0, 0], ["Ca", "4g", 0.2902, 0.2002, 0], ["Al", "4g", 0.1226, 0.4182, 0], ["P", "4g", 0.234, 0.5667, 0], ["P", "4g", 0.2621, 0.8392, 0]], "relaxed_in": "r²SCAN", "starting_structure": "a calculated one from the Open Quantum Materials Database"}, "values": {"r²SCAN_gap_without_the_coupling_eV": 1.27, "r²SCAN_gap_with_the_coupling_eV": 1.27, "valence_top_at": "Γ", "conduction_bottom_at": "Γ", "valence_spin_splitting_meV": 0, "valence_spin_splitting_coefficient_α_eV_Å": 0, "conduction_spin_splitting_meV": 0, "conduction_spin_splitting_coefficient_α_eV_Å": 0}, "ground_state": {"method": "r²SCAN", "program": "dft", "energy_above_hull_meV_per_atom": 0, "magnetic_order": "none"}, "notes_on_the_results": {"notes": ["Without the coupling, neither edge is a threefold level that lies clear of the other bands, so no split-off energy is given."]}, "run_times": {"this_property": ["r²SCAN+SOC single point with band energies (18 atoms, 24 k-points, with a search for the band edges over many further k-points): 27 s on 16 vCPUs (AMD EPYC)."]}}